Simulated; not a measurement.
{"formula": "Ba2GaSi", "space_group": "Amm2", "property": "optical response and colour of a metal", "method": {"name": "r²SCAN", "program": "dft", "known_error": "In our tests on 21 metals, its reflectance near 633 nm missed the measured one by 4 percentage points in the median, but by 19 to 28 in copper, TiN and AuAl₂, and in an earlier test by 38 in VN."}, "notes": ["The spectrum is that of independent particles, without local fields or spin–orbit coupling. The free electrons' damping isn't calculated, but taken as 0.1 eV. The transitions between bands are smeared by 0.1 eV, and their lifetimes, which would smooth peaks and dips, are left out.", "A reflectance is a flat surface's at normal incidence, and the colour is that of its mirror reflection in daylight. They and ε are means over polarisations. The film is free-standing and has that mean ε, and the sunlight is AM1.5G. The sphere is far smaller than the wavelength, and a value for a range is a mean over photon energy. The dip is the lowest clear local minimum from 390 to 750 nm, and its place is only rough.", "These are the figures of the magnetic order that is given, and can change much with that order. The plasma energy and colour can be far off if the moments are false.", "The lowest plasmon is taken as the first energy at which ε₁ rises through zero with an ε₂ under 2, or under 5 if that zero is sharp. The strongest peak of energy loss can lie far higher. Over 8 eV ε₁ often grazes zero, so the plasmon can be many eV wide, and another zero could have counted. Its energy hasn't been tested against measurement."], "caution": "The crystal's structure or ground state is in some doubt; see the notes after the results.", "structure": {"cell": {"a": 4.296, "b": 4.998, "c": 12.56}, "sites": [["Ba", "2a", 0, 0, 0], ["Ba", "2b", 0.5, 0, 0.2791], ["Ga", "2a", 0, 0, 0.6961], ["Si", "2b", 0.5, 0, 0.5808]], "relaxed_in": "r²SCAN", "starting_structure": "a calculated one from the Open Quantum Materials Database"}, "values": {"unscreened_plasma_energy_of_free_electrons_eV": 1.93, "least_unscreened_plasma_energy_over_polarisations_eV": 0.95, "polarisation_of_plasmon_and_onset": "along a", "lowest_plasmon_eV": 9.97, "interband_onset_eV": null, "reflectance_percent": {"450 nm": 44, "550 nm": 41, "633 nm": 39, "650 nm": 40}, "permittivity_at_633_nm": {"ε1": 6.9, "ε2": 12}, "dip_in_reflectance": {"wavelength_nm": 620, "reflectance_percent": 39}, "interband_ε2": {"0.5 eV": 8.2, "0.75 eV": 9.2, "1 eV": 14, "1.25 eV": 12, "1.5 eV": 12, "2 eV": 12, "3 eV": 13, "5 eV": 5.8}, "colour_CIELAB": {"L*": 70, "a*": 1, "b*": -3, "C*": 4}, "sunlight_absorbed_by_an_opaque_piece_percent": 58, "daylight_through_a_10_nm_film_percent": 33, "width_of_hyperbolic_range_eV": 0.05, "absorption_of_a_small_sphere_in_water_um2_per_um3": {"400 to 700 nm": 14, "700 to 1350 nm": 4.7}, "mean_interband_ε2_from_800_to_2500_nm": 12}, "ground_state": {"method": "r²SCAN", "program": "dft", "energy_above_hull_meV_per_atom": 21, "magnetic_order": "ferromagnetic", "kind_of_order_is_decided_in_this_method": false}, "notes_on_the_results": {"notes": ["The free electrons' plasma energy is 1.93 eV (2.4 along a, 2.1 along b and 1.0 along c). The plasmon is given for light polarised along a, where the crystal conducts best. That polarisation's ε₁ first rises through zero at 0.42 eV, but with an ε₂ of 12 that is too damped to count as a plasmon. The lowest zero that is sharp, or has little loss, is the plasmon at 9.97 eV.", "Up to 8 eV, the mean ε₂ of the transitions between bands has local peaks of 14 at 1.0 eV and 14 at 1.8 eV. For light polarised along a, the ε₂ of the transitions between bands is already over 1 at 0.3 eV, the lowest energy that is looked at, so no onset is given. A clear window, in which it stays under 1 just above the plasmon, is looked for only where the plasmon lies under 5 eV.", "At 633 nm, depending on the polarisation, it reflects 37% along a, 37% along b and 45% along c, a contrast of 8 points.", "The absorption of a small sphere of it in water has no strong, clear peak between 0.5 and 5 eV, but rises to 87 μm² per μm³ by 5 eV. The sphere's plasmon needs ε₁ near −3.5 and a small ε₂.", "From 0.3 eV, the lowest energy that is looked at, to 0.35 eV the crystal is hyperbolic: ε₁ is negative for one polarisation and positive for another, and in both larger in size than ε₂. The loss matters least at 0.30 eV, where ε is −31 + 21i along a, −21 + 18i along b and 9.9 + 3.9i along c. Its upper end is set by the negative ε₁, and just beyond it ε is −13 + 14i along a.", "The remaining notes are on the crystal's structure and ground state.", "The magnetic order is undecided, since a rougher run with opposed spins, which are slight within the atomic spheres, ended near or below parallel spins and wasn't followed up. DFT often gives a metal weak moments that the real one lacks, so this one's may not be real."]}, "run_times": {"this_property": ["r²SCAN single point with independent-particle optics (4 atoms, 1,600 k-points, 800-point k-mesh for the optics, 66 bands, k·p interpolation between the k-points, spin-polarised): 47 s on 16 vCPUs (AMD EPYC)."]}}